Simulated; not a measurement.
{"material": "amorphous Si oxynitride with 66% N", "nominal_atomic_percent": {"N": 39.64, "O": 20.42, "Si": 39.94}, "how_its_cells_were_made": "The learned potential PET-MAD-S 1.6 cooled 6 melts of about 99 atoms (starting temperature 3800 to 4400 K) at 83 to 98 K/ps, with its pressure corrected to DFT's, to 45% of their starting temperature, and then to 300 K in a few ps. VASP, in r²SCAN+rVV10 without spin, then relaxed each glass's atoms and volume at 0 K. Springs kept the hot anions from pairing. So fast a quench leaves more disorder than a real glass has, and the composition may really crystallise or unmix.", "cell": "Number 6 of 6. One cell's values scatter about the glass's.", "atoms_in_the_cell": {"N": 38, "O": 21, "Si": 39}, "structure": {"method": "A learned potential's quench, last relaxed in r²SCAN+rVV10 by our DFT code.", "cubic_cell_side_angstrom": 10.371, "positions_angstrom": {"N": [[2.23, 7.78, 1.88], [6.93, 8.84, 7.41], [1.08, 5.91, 0.04], [8.66, 0.71, 3.57], [0.81, 10.02, 2.87], [9.38, 4.62, 4.77], [9.93, 7.94, 1.15], [4.63, 2.65, 5.61], [10.02, 2.47, 2.71], [4.74, 8.67, 1.13], [4.4, 10.23, 7.17], [2.64, 3.64, 9.29], [5.15, 4.76, 8.8], [1.88, 3.64, 6.07], [10.32, 2.04, 8.62], [2.87, 6.22, 7.86], [4.39, 8.45, 5.71], [0.11, 7.37, 3.88], [10.02, 4.56, 7.63], [7.37, 8.6, 10.33], [7.76, 6.09, 3.67], [9.39, 0.32, 0.76], [6.27, 0.61, 0.86], [3.97, 5.45, 5.59], [1.78, 8.58, 6.47], [3.83, 0.22, 9.9], [5.37, 2.09, 8.77], [4.92, 7.09, 3.34], [7.04, 8.88, 2.84], [6.37, 0.2, 5.16], [3.52, 5.89, 0.24], [4.26, 2.7, 0.78], [2.71, 1.63, 7.7], [2.6, 0.68, 5.11], [4.95, 7.77, 9.03], [6.65, 4.69, 6.34], [9.76, 5.31, 2.03], [2.43, 8.29, 9.53]], "O": [[5.61, 1.9, 3.15], [6.81, 2.93, 0.63], [3.49, 9.42, 3.4], [6.65, 7.62, 5.24], [9.61, 9.54, 9.03], [9.75, 3.64, 0.11], [2.6, 7.22, 4.35], [1.14, 5.99, 5.95], [5.95, 4.43, 4.05], [7.51, 2.74, 4.7], [7.95, 1.21, 9.02], [9.96, 2.34, 5.61], [7.04, 6.41, 8.41], [8.86, 6.87, 6.74], [1.7, 1.47, 10.36], [2.89, 1.21, 2.3], [8.63, 9.07, 5.23], [0.4, 7.3, 8.22], [9.05, 6.17, 9.6], [7.78, 3.81, 8.7], [1.65, 3.83, 1.5]], "Si": [[0.67, 8.31, 2.47], [0.01, 3.75, 1.64], [9.92, 6.28, 0.62], [3.16, 1.36, 0.72], [9.87, 0.75, 2.34], [5.18, 4.3, 5.47], [0.09, 3.89, 6.01], [7.9, 8.04, 6.24], [5.71, 2.11, 1.58], [6.68, 1.67, 9.87], [4.13, 7.01, 4.86], [9.65, 6.2, 8.04], [9.45, 5.95, 3.6], [7.49, 4.68, 4.76], [2.53, 5.22, 6.49], [6.6, 7.34, 3.58], [5.66, 9.42, 6.35], [2.25, 4.68, 0.24], [4.19, 6.19, 9.03], [9.06, 9.06, 0.17], [3.15, 9.61, 6.08], [6.7, 4.86, 8.04], [1.67, 2.25, 8.9], [4.14, 0.95, 8.38], [1.92, 7.67, 7.99], [4.0, 8.91, 9.95], [2.24, 7.08, 0.35], [2.91, 2.16, 6.04], [9.08, 2.26, 4.22], [1.25, 7.43, 5.19], [5.94, 1.81, 4.73], [2.37, 0.21, 3.45], [4.43, 3.37, 9.52], [9.39, 3.52, 8.87], [7.66, 9.89, 4.16], [6.63, 7.93, 8.86], [6.36, 9.31, 1.24], [3.84, 8.14, 2.46], [9.47, 0.77, 9.42]]}}, "density": {"method": "The volume that VASP's r²SCAN+rVV10 gave after the learned potential's quench.", "known_error": "It was 4% from the measured density (root mean square) in 45 oxide glasses and dense films.", "g_per_cm3": 2.92}, "thermal_conductivity": {"method": "Calculated by the harmonic theory of Allen and Feldman, in r²SCAN+rVV10 without spin, by our plane-wave PAW DFT code. That relaxed the cell's atoms again at its volume, to 0.003 eV/Å, and found its force constants by perturbation theory, at 500 eV and Γ. They were interpolated to 4×4×4 wavevectors, with the long-ranged forces of the Born charges. A mode's diffusivity sums its couplings to the others by the heat flux, and we gave that sum's delta function a Gaussian's standard deviation of 1.9 meV, which is four spacings of the lower half of the modes. The modes have Bose–Einstein statistics, and the structure is frozen at every temperature. Anharmonicity, the long free paths of sound waves, any electrons' heat and a film's interfaces are left out.", "known_error": "It usually reads low, and it failed its check on films. For about 55 bulk oxide glasses at room temperature, it gave a median 0.8 of the measured value, and 0.65 to 1.1 for eight in ten. About a quarter of those were measured as diffusivities, which we multiplied by our own heat capacities. For 19 oxide and nitride films the median was 0.8 too, but that range was 0.5 to 1.6, and it predicted the changes between one laboratory's films no better than assuming none. In–Zn and In–Ga–Zn oxides read 0.45 to 0.75, and no oxide of Hf or Zr could be checked. Other temperatures are nearly unchecked, and the cold values can be much lower still, as Si₃N₄'s was at 100 K.", "cautions": ["Some of these results are doubtful; see the notes after them."], "at_300_k_w_per_m_k": 1.28, "along_x_y_and_z_at_300_k_w_per_m_k": [1.23, 1.32, 1.29], "by_temperature_w_per_m_k": {"100 K": 0.453, "150 K": 0.742, "200 K": 0.971, "250 K": 1.15, "300 K": 1.28, "400 K": 1.46, "500 K": 1.57, "600 K": 1.64}, "notes_on_the_results": {"cautions": ["In this cell, halving or doubling the Gaussian changes the value at 100 K by 13%."]}}, "dielectric_response": {"method": "Perturbation theory in r²SCAN+rVV10 by our DFT code, on a shifted 2×2×2 mesh, with the ions' part from the harmonic modes at Γ. One soft mode can dominate that part in a cell.", "known_error": "These weren't themselves checked against measurements. In 356 oxide cells both constants were a median 2% above those of a method in VASP, whose static constant erred by about 25% against measured oxides. That one was 1.6 to 1.8 times too high for five of nine films with much La or Zr, and only 0.4 to 0.6 of the four highest measured constants, those of Nb₂O₅, SrTa₂O₆, LaLuO₃ and a bismuth borate.", "electronic_dielectric_constant": 3.47, "static_dielectric_constant": 7.14, "mean_born_charges_e": {"N": -2.29, "O": -1.92, "Si": 3.27}}, "run_times": ["r²SCAN+rVV10 relaxation, perturbation theory with a field and Allen–Feldman sums in our DFT code (98 atoms): 317 s on 16 vCPUs (AMD EPYC)."]}